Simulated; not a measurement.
{"formula": "Y6Si2C", "space_group": "P2_1/c", "property": "magnetic ground state among collinear orders", "method": {"name": "r²SCAN", "program": "dft", "known_error": "On metals with no moment on V to Ni or in an f shell in our tests, it told rightly whether a magnet has a net moment or is an antiferromagnet in 4 of 7, gave moments to 7 of 18 that have no magnetic order, and made weak magnets' moments several times too large. Its competing phases and elements may have used any of our builds. Put on one zero, their energies agreed within 0.13 meV per atom in nine of ten, but about one magnetic run in fifty ended in another state."}, "notes": ["The moments are spins alone, and a site's is that within a sphere whose radius is about 0.4 of its atom's shortest bond.", "A label such as Y1 counts that element's sites, in the structure's order.", "r²SCAN can give a metal moments that are too large, or that the real one lacks, and can choose the wrong order."], "caution": "Some of these results are doubtful; see the notes after them.", "values": {"magnetic_order": "ferromagnetic", "kind_of_order_is_decided_in_this_method": false, "net_moment_μB_per_formula_unit": 3.37, "magnetisation_T": 0.17, "site_moments_μB": {"Y1": 0.12, "Y2": 0.15, "Y3": 0.12, "C": -0.05}, "spin_polarisation_at_fermi_level_percent": -27, "list_of_orders": [{"order": "parallel spins", "energy_meV_per_magnetic_atom": 0}, {"order": "spins opposed in all of the Y2–Y2 pairs at 5.41 Å", "energy_meV_per_magnetic_atom": 10.2}, {"order": "no moments", "energy_meV_per_magnetic_atom": 47}]}, "structure": {"cell": {"a": 6.331, "b": 7.518, "c": 11.256, "beta": 122.52}, "sites": [["Y", "4e", 0.1241, 0.0334, 0.246], ["Y", "4e", 0.2032, 0.6965, 0.0545], ["Y", "4e", 0.3761, 0.1671, 0.0554], ["Si", "4e", 0.3108, 0.1115, 0.7505], ["C", "2a", 0, 0, 0]], "relaxed_in": "r²SCAN", "starting_structure": "a calculated one from the Alexandria database"}, "ground_state": {"method": "r²SCAN", "program": "dft", "energy_above_hull_meV_per_atom": 16}, "notes_on_the_results": {"notes": ["By their coarse meshes of k-points, the list's energies can be several meV off.", "The polarisation is averaged over about 0.1 eV, and is negative since it favours the minority spin.", "The magnetic order is undecided, since a rougher run with opposed spins, which are slight within the atomic spheres, ended near or below parallel spins and wasn't followed up. The values are for the lowest of the other states.", "No state is clearly lower than this one, of those found from 14 collinear starts. The list's distances and energies, per Y, are from rougher runs with fewer k-points, on the structure relaxed from parallel spins. With the two compared states relaxed and with the full k-points, the best other state lies 8.5 meV per Y higher. Most of the moment lies outside the spheres of the atoms that count as magnetic, so these energies aren't couplings between those atoms' spins. One rougher run, whose opposed spins are slight within the atomic spheres, ended 2.9 meV per Y above parallel spins, and isn't counted among the other states. So parallel spins may lead by less or not at all."]}}